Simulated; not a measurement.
{"formula": "SiC", "space_group": "P3m1", "property": "surface energy and band edges", "of": {"face": "(0 1 -1 1)", "terminations": ["C, with SiC at 0.37 Å beneath it as cut", "Si, with SiC at 0.37 Å beneath it as cut"]}, "method": {"name": "r²SCAN on a slab", "program": "our DFT code"}, "notes": ["The cut breaks 12.6 Si–C (1.88 to 1.89 Å) bonds per nm², for the two new faces together.", "The slab's two sides differ, so its energy and stress are their means, and any pair of numbers is in the order of the terminations.", "The slab is bare and stoichiometric. A learned potential (PET-OMat) chose its cut.", "The remaining notes are on the crystal's structure and ground state.", "The gap in r²SCAN is typically 20 to 30% too narrow, by our tests."], "caution": "Some of these results are doubtful; see the notes after them.", "values": {"mean_surface_energy_J_per_m2": null, "ionisation_energy_eV": null, "electron_affinity_eV": null}, "structure": {"cell": {"a": 3.078, "c": 12.593}, "sites": [["Si", "1a", 0, 0, 0], ["Si", "1a", 0, 0, 0.4005], ["Si", "1b", "1/3", "2/3", 0.2001], ["Si", "1b", "1/3", "2/3", 0.6005], ["Si", "1c", "2/3", "1/3", 0.8003], ["C", "1a", 0, 0, 0.15], ["C", "1a", 0, 0, 0.5509], ["C", "1b", "1/3", "2/3", 0.3505], ["C", "1b", "1/3", "2/3", 0.7505], ["C", "1c", "2/3", "1/3", 0.9503]], "relaxed_in": "r²SCAN", "starting_structure": "a calculated one from the Materials Project", "slab": {"atoms": 60, "thickness_A": 15.6, "surface_cell": {"a": 3.08, "b": 12.96, "gamma": 96.8}}}, "ground_state": {"method": "r²SCAN", "program": "our DFT code", "energy_above_hull_meV_per_atom": 0, "magnetic_order": "none"}, "notes_on_the_results": {"notes": ["As cut, the slab has an electric field inside, from a polar cut or from charge that passes between its sides, and it wasn't relaxed. Another termination of this face needn't have one. Such a field tilts a slab's levels, and makes its energy depend on its thickness. So its figures are unreliable, and none is given as a value.", "The remaining notes are on the crystal's structure and ground state.", "Another structure of this formula is level with the crystal within the error of its estimate. The estimate rests on a stored DFT result in VASP's r²SCAN, shifted by a fit to the scale of our DFT code's r²SCAN. Only the shift depends on a structure that a learned potential relaxed."], "on_the_method": {"known_error": "None applies, since it gives no value."}}, "run_times": {"this_property": ["The learned potential PET-OMat, first guess at the structure, which DFT may not use (10 atoms): 8 s on 4 vCPUs (AMD EPYC).", "The learned potential PET-OMat, screening and relaxations of candidate slabs, 5 runs (at most 128 atoms): from 30 s (1 face) to 5.3 min (14 faces) on 16 vCPUs (AMD EPYC), summing to 13 min.", "Our DFT code, r²SCAN relaxation in a fixed cell, 2 runs (cell with vacuum, 5 steps): 27 s (70 atoms, 8 k-points) and 52 s (110 atoms, 10 k-points) on 16 vCPUs (AMD EPYC).", "Our DFT code, r²SCAN single point, 18 runs: from 7 s (10 atoms, 1,944 k-points) to 2.9 min (120 atoms, 45 k-points, cell with vacuum) on 16 vCPUs (AMD EPYC), summing to 17 min.", "Our DFT code, r²SCAN single point, 8 runs: from 4 s (10 atoms, 98 k-points) to 17 s (10 atoms, 396 k-points) on 4 vCPUs (AMD EPYC), summing to 94 s.", "Our DFT code, r²SCAN single point with band energies (110 atoms, 18 k-points, bands at 22 k-points, cell with vacuum): 1.7 min on 16 vCPUs (AMD EPYC).", "Our DFT code, r²SCAN single point with band energies, 2 runs (10 atoms, bands at 1 k-point): 4 s (98 k-points) and 5 s (144 k-points) on 4 vCPUs (AMD EPYC).", "Our DFT code, HSE06 single point with band energies (10 atoms, 144 k-points, bands at 1 k-point): 13 s on 16 vCPUs (AMD EPYC).", "Our DFT code, HSE06 single point (70 atoms, 8 k-points, cell with vacuum): 13 min on 16 vCPUs (AMD EPYC).", "Together these used 13 vCPU-hours.", "These runs were for 7 cuts of its faces together."]}}